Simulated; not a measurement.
{"formula": "GdH3", "space_group": "P-3c1", "property": "band gap", "method": {"name": "HSE06, without phonons or spin–orbit coupling", "program": "dft"}, "notes": ["HSE06 with spin–orbit coupling isn't set up here for magnets.", "The remaining notes are on the crystal's structure and ground state.", "r²SCAN can choose the wrong magnetic order, or give one to a crystal that really has none."], "caution": "The crystal's structure or ground state is in some doubt; see the notes after the results.", "values": {"band_gap_eV": 0.49, "gap_type": "direct", "valence_top_at": "Γ", "conduction_bottom_at": "Γ", "least_direct_gap_eV": 0.49, "band_gap_with_spin_orbit_eV": null}, "structure": {"cell": {"a": 6.432, "c": 6.694}, "sites": [["Gd", "6f", 0.3366, 0, 0.25], ["H", "2a", 0, 0, 0.25], ["H", "4d", "1/3", "2/3", 0.1893], ["H", "12g", 0.0278, 0.3498, 0.908]], "relaxed_in": "r²SCAN", "starting_structure": "a measured one from the Crystallography Open Database"}, "measured": ["The measured optical gap is 2.55 eV, at an unstated temperature, by optical transmission, on a film, taken here to be of the form with space group P-3c1 (Lee and Lin, Journal of Applied Physics, 2000).", "A measured optical gap includes the effect of vibrations, which usually narrow it, by as much as 1 eV in the widest gaps. The exciton's binding lowers it too, and only some calculations include that. It can lie above a calculated one where the gap is indirect or forbidden, or where it is read from a Tauc plot, which depends on the kind of transition that is assumed."], "ground_state": {"method": "r²SCAN", "program": "dft", "energy_above_hull_meV_per_atom": 0, "band_gap_eV": 0.3, "magnetic_order": "antiferromagnetic", "kind_of_order_is_decided_in_this_method": false}, "notes_on_the_results": {"notes": ["The remaining notes are on the crystal's structure and ground state.", "The magnetic order is undecided, since the lowest states are too close to rank with confidence."], "on_the_method": {"known_error": "In our tests on 27 semiconductors to which it gave under 1 eV, HSE06 missed the measured gap by 0.2 eV on average."}}, "run_times": {"this_property": ["HSE06 single point (24 atoms, 36 k-points, spin-polarised): 30 s on 16 vCPUs (AMD EPYC).", "PBEsol+U single point, 2 runs (24 atoms, 18 k-points, spin-polarised): 10 to 11 s each on 4 vCPUs (AMD EPYC).", "PBEsol+U search for the lowest filling of the orbitals (24 atoms, 18 k-points, spin-polarised, light settings): 28 s on 4 vCPUs (AMD EPYC).", "HSE06 single point (24 atoms, 36 k-points, spin-polarised): 75 s on 16 vCPUs (AMD EPYC).", "Together these used 31 vCPU-minutes."]}}